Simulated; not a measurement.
{"material": "amorphous TiO₂", "defect": "Ru in place of Ti", "method": "These results are calculated by density functional theory, in the hybrid HSE06 unless a key names another functional. The film is modelled by 6 periodic cells, with no surface, which were chosen from 8 for a low energy and a wide gap. First the learned potential PET-MAD-S 1.6 quenched them from the melt at about 50 K/ps, with springs to keep hot anions from pairing. r²SCAN then aged each by keeping whichever of over 100 local disturbances lowered it, and r²SCAN+rVV10 relaxed it to zero stress. Plain r²SCAN then relaxed its atoms once more. Each site is a random Ti atom of a cell. The film only relaxes about the defect, and isn't melted or annealed with it, so an impurity that was there during growth may be bonded otherwise. Our plane-wave PAW DFT code relaxed each charge at fixed volume and spin, first in r²SCAN (500 eV) from distorted starts and from the neighbouring charges' structures, and then in HSE06 (450 eV) from the best of those, and at some sites also from the bond that two holes make in the cell with nothing added, at Γ. Spin–orbit coupling and zero-point motion are left out. Charged cells have Kumagai and Oba's correction, and vertical levels that of Gake et al., both in our own code, with the film's dielectric constants from perturbation theory in r²SCAN, at Γ in one to three of its cells. A carrier that is trapped away from the defect gets a point charge of its own, even in a neutral cell. Where such a neutral has one pair and no spin, the defect's point charge is shifted by the dipole of the ions' moves. With a distant carrier the correction is rough, and can be off by more than the error stated below.", "known_error": "In our tests, mostly on vacancies, H and main-group guests in oxides and nitrides, a site's thermodynamic level in HSE06 moved by 0.05 eV in VASP at the same structures (root mean square), by 0.2 in a cell four times as large, and by 0.2 with 60% more starts, which moved a mean of six sites by 0.1. Most hardly moved, and a few by 1 eV or more. Those starts moved HSE06's vertical levels by 0.4 eV, and formation energies in both HSE06 and r²SCAN by 0.2, apart from two sites in Si₃N₄. Where we compared them, HSE06's gaps of such cells lay from about 1.5 eV under measured ones (SiO₂ and AlN) to about 1 over (Nb₂O₅), so whether a level near an edge is in a real film's gap isn't settled.", "check_against_measurements": "In HSE06, eleven vertical levels in amorphous oxides were 0.9 eV from measured absorption, photoemission and detrapping energies (root mean square), which misses our bar of 0.6, though an absorption also has the attraction that these leave out. The error in a change was 1.2 eV, against 2.1 for predicting none. HSE06's thermodynamic levels in two silicate glasses failed against redox potentials in melts: under 80% of pairs were in order, and changes were worse than predicting none. A melt compensates each charge and these cells don't, and the errors follow the defect's charge, by about 1 eV for each unit.", "definitions": "A level is the Fermi level at which two relaxed charges are equal in energy, whatever barrier lies between them. A vertical level keeps the atoms of its first charge, and has no attraction between electron and hole. Each method's edges are its own highest filled and lowest empty levels of the same cell with nothing added. They can be tail states, and they and the film's own traps can lie on the miscoordinated atoms that a fast quench leaves. U is the level at which a charge gains an electron less that at which it loses one. It is given only at sites where every carrier is on or beside the defect, and the spin on the Ru changes in both steps with no bond between anions made or broken, so its mean needn't be the difference of the mean levels. A carrier counts as spread if under about half of it lies in a sphere of 15 atoms' volume. So small a cell can't hold a shallow, hydrogen-like state. A state with no unpaired electron is spin-restricted. Some vertical levels' final states were also tried with two unpaired electrons, of parallel or opposed spins, and the lowest that is on or beside the defect counts. Each method has its own state of each charge, which is the lowest that it found before any correction, except that one with a spread carrier has to be 0.7 eV lower to count, and one with a carrier trapped elsewhere 0.5 eV. Charges that weren't tried can be lower, as the film itself can trap further carriers. A bond is any contact within 0.45 Å of the covalent radii's sum that no third atom bridges at over 80°. But two cations, or two anions, that have two N or O neighbours in common count as bonded only if they share a filled orbital near the gap. Formation energies have the Fermi level at the method's own valence edge, and exchange atoms with hcp Ru and ω-Ti. They leave out what the glass itself gained, where undoing the defect shows a gain. If the Ru held all the change, its formal valence would be the charge plus 4. An atom's spin or share is that in its Voronoi cell. Where a state lists contacts between the film's cations, two that have an N or O neighbour in common appear only if they share a filled orbital near the gap. A real bond can be missing from that list.", "charges_tried": ["+2", "+1", "0", "−1", "−2"], "site": "6 of 6", "place_angstrom": [9.2, 3.14, 9.23], "bonds_of_the_Ti_that_was_there_in_r2scan": "O at 1.81, O at 1.85, O at 1.93, O at 2.10, O at 2.14, O at 2.17 Å", "the_host_cells_atoms_by_number_of_bonds_in_r2scan": {"O": {"2": 15, "3": 45, "4": 12}, "Ti": {"5": 8, "6": 23, "7": 5}}, "structure_before_relaxing_made_from_the_r2scan_host": {"lattice_angstrom": [[10.582, -0.169, -0.152], [-0.168, 10.951, 0.12], [-0.153, 0.122, 10.548]], "positions_angstrom": {"O1": [-0.01, 3.15, 8.22], "O2": [9.37, 5.27, 8.88], "O3": [4.66, -0.02, 1.69], "O4": [3.52, 3.83, 6.7], "O5": [1.16, 2.45, 2.52], "O6": [7.96, 3.39, 7.78], "O7": [9.93, 7.89, 6.51], "O8": [0.43, 7.26, 8.75], "O9": [1.83, 9.92, 9.15], "O10": [1.32, 9.81, 6.56], "O11": [4.61, 10.17, 10.16], "O12": [5.74, 5.97, 4.16], "O13": [5.62, 3.78, 8.56], "O14": [8.03, 3.57, 0.27], "O15": [0.67, 0.61, 4.63], "O16": [9.16, 1.46, 3.09], "O17": [7.42, 1.65, 5.21], "O18": [1.47, 5.74, 0.22], "O19": [4.72, 2.76, 0.78], "O20": [10.18, -0.33, 0.87], "O21": [1.76, 2.77, 5.14], "O22": [5.36, 8.09, 8.54], "O23": [0.26, 4.29, 3.61], "O24": [9.64, 9.71, 8.53], "O25": [5.68, 10.99, 4.35], "O26": [4.63, 3.5, 3.89], "O27": [6.1, 4.71, 1.46], "O28": [6.47, 1.17, 0.17], "O29": [2.71, 4.11, 1.88], "O30": [10.23, 8.82, 3.35], "O31": [8.55, 1.42, 9.38], "O32": [7.33, 10.29, 2.22], "O33": [3.77, 10.02, 7.43], "O34": [6.11, 7.77, 0.71], "O35": [7.59, 6.44, 2.45], "O36": [2.42, 8.8, 2.45], "O37": [0.41, 1.0, 9.59], "O38": [1.6, 11.02, 2.26], "O39": [7.51, 7.66, 5.13], "O40": [1.88, 4.78, 8.23], "O41": [8.64, 7.13, 0.03], "O42": [3.81, 5.35, 9.89], "O43": [2.73, 7.62, 7.74], "O44": [9.64, 6.5, 4.27], "O45": [8.19, 5.31, 6.35], "O46": [0.36, 5.3, 6.32], "O47": [4.0, 1.53, 8.75], "O48": [7.36, 9.68, 10.12], "O49": [9.75, 5.23, 1.09], "O50": [1.84, 1.57, 7.21], "O51": [6.51, 9.68, 6.74], "O52": [2.88, 5.04, 4.55], "O53": [3.11, 10.13, 4.9], "O54": [6.7, 5.86, 9.69], "O55": [5.56, 5.92, 6.8], "O56": [6.58, 1.99, 2.82], "O57": [8.51, 10.13, 4.84], "O58": [3.34, 1.38, 3.77], "O59": [4.65, 8.32, 5.73], "O60": [1.79, 7.45, 5.09], "O61": [7.66, 7.31, 7.89], "O62": [5.93, 3.48, 5.94], "O63": [0.57, 8.12, 0.8], "O64": [5.29, 8.68, 2.81], "O65": [2.96, 7.82, 10.3], "O66": [0.15, 3.09, 0.41], "O67": [2.66, 1.29, 0.13], "O68": [7.97, 4.11, 4.16], "O69": [9.87, 2.75, 5.64], "O70": [4.68, 1.25, 6.09], "O71": [1.31, 6.26, 2.64], "O72": [4.0, 6.35, 1.9], "Ti73": [6.78, 5.05, 8.0], "Ti74": [7.83, 5.43, 0.76], "Ti75": [2.17, 0.76, 5.47], "Ti76": [6.95, 7.91, 9.56], "Ti77": [10.16, 6.58, 10.28], "Ti78": [2.37, 7.3, 1.41], "Ti79": [5.65, 1.98, 4.56], "Ti80": [6.58, 2.72, 1.18], "Ti81": [0.74, 4.36, 1.75], "Ti82": [4.63, 4.91, 5.28], "Ti83": [11.09, 9.3, 1.92], "Ti84": [7.84, 5.87, 4.22], "Ti85": [0.95, 1.36, 0.87], "Ti86": [4.27, 4.63, 0.94], "Ti87": [-0.04, 2.32, 4.13], "Ti88": [3.79, 9.01, 8.99], "Ti89": [0.86, 6.01, 4.39], "Ti90": [5.02, 10.27, 5.98], "Ti91": [7.78, 0.33, 3.63], "Ti92": [4.69, 2.73, 7.41], "Ti93": [8.13, 3.26, 5.85], "Ti94": [3.24, 10.59, 3.04], "Ti95": [9.7, 6.07, 7.18], "Ti96": [6.29, 7.83, 6.63], "Ti97": [2.78, 3.29, 3.62], "Ti98": [9.21, 8.47, 4.88], "Ti99": [4.68, 1.02, -0.04], "Ti100": [2.35, 6.23, 9.11], "Ti101": [1.21, 3.59, 6.98], "Ti102": [0.48, 9.05, 8.02], "Ti103": [9.09, -0.21, 9.76], "Ti104": [2.06, 0.79, 8.9], "Ti105": [2.75, 8.54, 6.1], "Ti106": [5.65, 6.99, 2.47], "Ti107": [5.99, 9.63, 1.24], "Ru108": [9.2, 3.14, 9.23]}}, "gap_in_hse06_ev": 4.19, "gap_in_r2scan_ev": 2.93, "levels": [{"charges": "+2/+1", "above_valence_edge_in_hse06_ev": 1.37, "below_conduction_edge_in_hse06_ev": 2.81, "above_valence_edge_in_r2scan_ev": 0.54}, {"charges": "+1/0", "above_valence_edge_in_hse06_ev": 1.96, "below_conduction_edge_in_hse06_ev": 2.23, "above_valence_edge_in_r2scan_ev": 1.51}, {"charges": "0/−1", "above_valence_edge_in_hse06_ev": 2.65, "below_conduction_edge_in_hse06_ev": 1.53, "above_valence_edge_in_r2scan_ev": 2.05}, {"charges": "−1/−2", "above_valence_edge_in_hse06_ev": 3.56, "below_conduction_edge_in_hse06_ev": 0.63, "above_valence_edge_in_r2scan_ev": 2.65}], "vertical_levels": [{"from_charge": "+2", "to_charge": "+1", "above_valence_edge_in_hse06_ev": 3.18, "below_conduction_edge_in_hse06_ev": 1.0}, {"from_charge": "+1", "to_charge": "+2", "above_valence_edge_in_hse06_ev": 0.14, "below_conduction_edge_in_hse06_ev": 4.05}, {"from_charge": "+1", "to_charge": "0", "above_valence_edge_in_hse06_ev": 2.68, "below_conduction_edge_in_hse06_ev": 1.51}, {"from_charge": "0", "to_charge": "+1", "above_valence_edge_in_hse06_ev": 1.24, "below_conduction_edge_in_hse06_ev": 2.94}, {"from_charge": "0", "to_charge": "−1", "above_valence_edge_in_hse06_ev": 3.28, "below_conduction_edge_in_hse06_ev": 0.91}, {"from_charge": "−1", "to_charge": "0", "above_valence_edge_in_hse06_ev": 2.02, "below_conduction_edge_in_hse06_ev": 2.16}, {"from_charge": "−1", "to_charge": "−2", "above_valence_edge_in_hse06_ev": 4.05, "below_conduction_edge_in_hse06_ev": 0.14}, {"from_charge": "−2", "to_charge": "−1", "above_valence_edge_in_hse06_ev": 3.04, "below_conduction_edge_in_hse06_ev": 1.14}], "u_by_charge_in_hse06_ev": {"0": 0.7, "−1": 0.9}, "states_in_hse06": [{"charge": "+2", "unpaired_electrons": 2, "carriers": "on or beside the defect", "lowest_of_the_charges_tried_at_fermi_levels": "below 1.37 eV", "formation_energy_in_r2scan_ev": 4.85, "correction_included_in_hse06_ev": 0.27, "bonds_of_the_added_Ru": "O at 1.83, O at 1.92, O at 2.00, O at 2.04, O at 2.06, O at 2.08 Å", "new_bonds_between_anions": ["O6–O13 at 1.42 Å"], "atoms_with_most_spin": [{"atom": "Ru108", "spin": 1.45}, {"atom": "O31", "spin": 0.25, "from_the_added_atom_angstrom": 1.8, "bonds": "Ti at 1.81, Ru at 1.83 Å"}], "other_minima": [{"uncorrected_energy_over_this_in_hse06_ev": 0.33, "unpaired_electrons": 4, "carriers": "some trapped elsewhere in the film"}, {"uncorrected_energy_over_this_in_hse06_ev": 0.43, "unpaired_electrons": 2}, {"uncorrected_energy_over_this_in_hse06_ev": 0.67, "unpaired_electrons": 0}], "unpaired_electrons_tried_in_either_method": [0, 2, 4], "starts": {"HSE06": 4, "r²SCAN": 17}, "largest_force_ev_per_angstrom": 0.027, "relaxed_positions_of_atoms_that_moved_over_0.15_angstrom": {"O1": [-0.27, 3.18, 8.13], "O4": [3.76, 3.89, 6.8], "O6": [7.59, 3.43, 7.99], "O13": [6.26, 3.5, 8.47], "O14": [7.99, 3.6, 0.43], "O31": [8.57, 1.51, 9.51], "O45": [8.31, 5.23, 6.41], "O48": [7.48, 9.69, 9.97], "Ti73": [7.0, 5.39, 7.99], "Ti89": [1.08, 5.96, 4.37], "Ti92": [4.82, 2.67, 7.35], "Ti93": [8.13, 3.32, 5.66], "Ti95": [9.87, 6.06, 7.16], "Ti101": [0.97, 3.48, 7.01], "Ti107": [5.87, 9.62, 1.41], "Ru108": [9.09, 3.26, 9.43]}}, {"charge": "+1", "unpaired_electrons": 3, "carriers": "on or beside the defect", "lowest_of_the_charges_tried_at_fermi_levels": "above 1.37 eV and below 1.96 eV", "formation_energy_in_r2scan_ev": 5.4, "correction_included_in_hse06_ev": 0.11, "bonds_of_the_added_Ru": "O at 1.80, O at 1.87, O at 1.93, O at 2.02, O at 2.02, O at 2.08 Å", "atoms_with_most_spin": [{"atom": "Ru108", "spin": 1.96}, {"atom": "O1", "spin": 0.38, "from_the_added_atom_angstrom": 1.8, "bonds": "Ru at 1.80, Ti at 1.88 Å"}, {"atom": "O31", "spin": 0.17, "from_the_added_atom_angstrom": 1.9, "bonds": "Ti at 1.78, Ru at 1.87 Å"}, {"atom": "O6", "spin": 0.12, "from_the_added_atom_angstrom": 1.9, "bonds": "Ru at 1.93, Ti at 1.98, Ti at 2.04 Å"}], "other_minima": [{"uncorrected_energy_over_this_in_hse06_ev": 0.44, "unpaired_electrons": 1}, {"uncorrected_energy_over_this_in_hse06_ev": 1.95, "unpaired_electrons": 3}], "unpaired_electrons_tried_in_either_method": [1, 3], "starts": {"HSE06": 3, "r²SCAN": 9}, "largest_force_ev_per_angstrom": 0.025}, {"charge": "0", "unpaired_electrons": 2, "carriers": "on or beside the defect", "lowest_of_the_charges_tried_at_fermi_levels": "above 1.96 eV and below 2.65 eV", "formation_energy_in_r2scan_ev": 6.9, "bonds_of_the_added_Ru": "O at 1.86, O at 1.89, O at 1.97, O at 2.05, O at 2.06, O at 2.08 Å", "atoms_with_most_spin": [{"atom": "Ru108", "spin": 1.47}, {"atom": "O31", "spin": 0.17, "from_the_added_atom_angstrom": 1.9, "bonds": "Ti at 1.77, Ru at 1.86 Å"}], "unpaired_electrons_tried_in_either_method": [0, 2, 4], "starts": {"HSE06": 1, "r²SCAN": 9}, "largest_force_ev_per_angstrom": 0.018, "relaxed_positions_of_atoms_that_moved_over_0.15_angstrom": {"O48": [7.46, 9.68, 10.01]}}, {"charge": "−1", "unpaired_electrons": 1, "carriers": "on or beside the defect", "lowest_of_the_charges_tried_at_fermi_levels": "above 2.65 eV and below 3.56 eV", "formation_energy_in_r2scan_ev": 8.95, "correction_included_in_hse06_ev": -0.03, "bonds_of_the_added_Ru": "O at 1.93, O at 1.96, O at 2.00, O at 2.07, O at 2.09, O at 2.12 Å", "atoms_with_most_spin": [{"atom": "Ru108", "spin": 0.82}], "other_minima": [{"uncorrected_energy_over_this_in_hse06_ev": 0.89, "unpaired_electrons": 3, "carriers": "some trapped elsewhere in the film"}], "unpaired_electrons_tried_in_either_method": [1, 3, 5], "starts": {"HSE06": 2, "r²SCAN": 10}, "largest_force_ev_per_angstrom": 0.024, "relaxed_positions_of_atoms_that_moved_over_0.15_angstrom": {"Ru108": [9.17, 3.27, 9.33]}}, {"charge": "−2", "unpaired_electrons": 0, "carriers": "on or beside the defect", "lowest_of_the_charges_tried_at_fermi_levels": "above 3.56 eV", "formation_energy_in_r2scan_ev": 11.6, "correction_included_in_hse06_ev": 0.04, "bonds_of_the_added_Ru": "O at 1.95, O at 1.99, O at 2.04, O at 2.12, O at 2.13, O at 2.14 Å", "other_minima": [{"uncorrected_energy_over_this_in_hse06_ev": 0.07, "unpaired_electrons": 2, "carriers": "some trapped elsewhere in the film"}], "unpaired_electrons_tried_in_either_method": [0, 2, 4], "starts": {"HSE06": 2, "r²SCAN": 10}, "largest_force_ev_per_angstrom": 0.047, "relaxed_positions_of_atoms_that_moved_over_0.15_angstrom": {"O14": [7.97, 3.57, 0.44], "O31": [8.59, 1.4, 9.54], "Ti101": [1.05, 3.56, 7.0], "Ru108": [9.13, 3.31, 9.35]}}]}